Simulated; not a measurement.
{"formula": "B6P", "space_group": "R-3m", "property": "the gap and the moments in a hybrid functional", "method": {"name": "a hybrid functional, starting from the crystal as relaxed in r²SCAN", "program": "dft", "settings": {"hybrid": "B3LYP"}, "run_in": "B3LYP", "as_run": ["The DFT code calculated the crystal as relaxed in r²SCAN, with no atom moved, in B3LYP, which has 20% exact exchange at every range, with parameters fitted to molecules."], "in_general": "Bands and any moments are made self-consistent in the hybrid from the ground state's magnetic order, with atoms held and without spin–orbit coupling. The less a crystal screens, the more exact exchange it needs. In our tests against 125 nonmagnetic solids' measured gaps, HSE06 was mostly nearer where PBE0 gave under 5 eV, which averaged 0.5 too wide. PBE0 was nearer above. Beyond 6.5 eV both fell short. The DFT code gives the levels and the moments, and our own scripts find the band edges among them."}, "notes": ["The DFT code calculated the crystal as relaxed in r²SCAN, with no atom moved, in B3LYP, which has 20% exact exchange at every range, with parameters fitted to molecules."], "structure": {"cell": {"a": 5.98, "c": 11.829}, "sites": [["B", "18h", 0.1046, 0.8954, 0.3826], ["B", "18h", 0.1555, 0.8445, 0.5284], ["P", "6c", 0, 0, 0.0949]], "relaxed_in": "r²SCAN", "starting_structure": "a calculated one from the Materials Project"}, "values": {"band_gap_by_B3LYP_in_eV": 3.73}, "notes_on_the_results": {"notes": ["Band gap (B3LYP): 3.73 eV, indirect, from the zone-boundary point k = (0, 0, 1.5) to the zone-boundary point k = (0.5, 0, 0.5). The least direct gap is 4.06 eV, at the zone-boundary point k = (0.5, 0, 0.5). r²SCAN's own gap is 2.67 eV, and its least direct gap is 2.74 eV. Here k is in the reciprocal axes of the conventional cell."]}, "run_times": {"this_calculation": ["B3LYP single point with band energies (14 atoms, 80 k-points, bands at 4 k-points): 17 s on 16 vCPUs (Intel Xeon)."]}}